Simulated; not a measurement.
{"formula": "CaTi2O5", "space_group": "Pbam", "property": "point defect", "of": {"defect": "Ti vacancy", "site": ["Ti", "4e", 0, 0, 0.2407]}, "method": {"name": "r²SCAN supercell at one k-point, searched from several starting structures in PBEsol, corrected for its size, and set against HSE06's band edges", "program": "VASP 6.6.1, with our DFT code for the band edges and the permittivity, and pydefect 0.10.1 for the correction"}, "notes": ["The remaining notes are on the crystal's structure and ground state.", "In a wide-gap oxide of Ti, V, Nb, Ta, Mo or W, the gap in r²SCAN is typically 0 to 15% below the measured edge of absorption, by our tests."], "caution": "Some of these results are doubtful; see the notes after them.", "values": {"host_band_gap_eV": 4.29, "stable_charges": [4, 3, 2, 0, -2, -4], "further_charges_may_be_stable": true, "transition_levels": [{"charges": "+4/+3", "above_valence_band_eV": 0.29, "below_conduction_band_eV": 4.0}, {"charges": "+3/+2", "above_valence_band_eV": 0.98, "below_conduction_band_eV": 3.31}, {"charges": "+2/0", "above_valence_band_eV": 1.46, "below_conduction_band_eV": 2.83}, {"charges": "0/-2", "above_valence_band_eV": 1.73, "below_conduction_band_eV": 2.56}, {"charges": "-2/-4", "above_valence_band_eV": 1.95, "below_conduction_band_eV": 2.34}], "formation_energy_with_fermi_level_at_valence_band_top_eV": {"+4": 1.85, "+3": 2.13, "+2": 3.12, "+1": 4.77, "0": 6.05, "-1": 7.84, "-2": 9.5, "-3": 11.48, "-4": 13.4}, "formation_energy_with_fermi_level_in_mid_gap_eV": 4.82, "growth_for_these_energies": {"favours_the_defect": "most", "chemical_potentials_from_elements_at_0_K_eV": {"Ti": -7.83}, "in_equilibrium_with": ["O₂ gas at 1000 K and 1 bar", "solid CaTiO₃ from the Materials Project"]}, "opposite_growth": {"chemical_potentials_from_elements_at_0_K_eV": {"Ti": -1.58}, "in_equilibrium_with": ["solid CaTiO₃ from the Materials Project", "solid Ti₄O₇ from the Materials Project"], "adds_to_formation_energy_eV": 6.25}, "unpaired_electrons": {"+4": 2, "+3": 1, "+2": 0, "0": 0, "-2": 0, "-4": 0}}, "structure": {"cell": {"a": 7.559, "b": 8.531, "c": 5.854}, "sites": [["Ca", "4g", 0.1362, 0.3353, 0], ["Ti", "4e", 0, 0, 0.2407], ["Ti", "4h", 0.1152, 0.6424, 0.5], ["O", "4f", 0, 0.5, 0.2871], ["O", "4g", 0.1566, 0.0564, 0], ["O", "4h", 0.1585, 0.0742, 0.5], ["O", "8i", 0.1046, 0.7946, 0.2606]], "relaxed_in": "r²SCAN", "starting_structure": "a guess, made by putting other elements into another crystal's structure, and relaxing or resizing it with learned potentials"}, "ground_state": {"method": "r²SCAN", "program": "our DFT code", "energy_above_hull_meV_per_atom": 0, "magnetic_order": "none"}, "notes_on_the_results": {"notes": ["Charges from +4 to −4 were calculated, in a supercell of 64 atoms whose images lie 9.6 Å apart. There, at one mean-value k-point, away from Γ, VASP relaxed 74 defect structures with PBEsol, and then, with r²SCAN, the best at each charge that the defect held. A relaxation stops, often at its first step in the second functional, once it is predicted to gain under 4 meV more in the first or 8 meV in the second, and that gain is counted. One that runs out of steps may have up to 50 meV left. The size correction (after Kumagai and Oba) uses a static permittivity of 15 to 44 by axis. Of two sites it is on the one that is lowest at a charge of −4, by 0.10 eV in PBEsol. Its other charges were started only there, and on another site its levels may differ.", "Aligned by the mean electrostatic potential, HSE06's valence-band top lies 0.66 eV below r²SCAN's, and its conduction-band bottom 0.56 eV above r²SCAN's, whose gap is 3.07 eV with the supercell's settings. Unless it is said below, a deep level stays put while those edges move, so its depth changes by that edge's shift.", "The level (+2/0) takes more than one electron at once (negative U), and there the charge +1 lies 0.19 eV higher. The level (0/−2) takes more than one electron at once, but there the charge −1 lies 0.07 eV higher, so near that a negative U isn't shown. The level (−2/−4) takes more than one electron at once, but there the charge −3 lies 0.03 eV higher, so near that a negative U isn't shown.", "At a charge of −4, its 6 nearest O (at first 1.90 to 2.03 Å away) move about 0.2 Å outwards. At a charge of −2, one O atom nearby moves 1.6 Å, and then has 1 O at 1.47 Å. At a charge of 0, one O atom nearby moves 1.8 Å, and then has 1 O at 1.48 Å, while one other O atom moves 1.5 Å, and 4 atoms have between them formed 2 O–O bonds of 1.47 Å. At a charge of +2, one O atom nearby moves 1.8 Å, into the empty site, and then has 2 O at 1.47 Å, while one other O atom moves 0.9 Å away from the site, and 5 atoms have between them formed 3 O–O bonds of 1.47 to 1.51 Å. At a charge of +3, with one unpaired electron and 89% of the atoms' spin on three O, one O atom nearby moves 1.9 Å, into the empty site, and then has 2 O at 1.37 Å, and 5 atoms have between them formed 3 O–O bonds of 1.36 to 1.50 Å.", "At a charge of −2 the defect can capture an electron from the conduction-band bottom, which frees 2.32 eV. Its luminescence isn't settled, since with the atoms held the charge of −3 didn't stay on the defect, so these numbers are only for information. The atoms then rearrange, by 8.4 amu^½ Å in mass-weighted distance, and give 2.23 eV to phonons, so the emission peaks at 0.08 eV. Of that relaxation, 0.07 eV is the correction for the cell's size, mostly for the ions' polarisation beyond it. The motion and its forces are only those within the cell. An atom moves by 1.5 Å or more, so that distance is too long if a like site lies nearer. By the forces that set off that motion, the phonons' mean energy is 23 meV, and so the Huang–Rhys factor is 98. That makes the band 0.53 eV wide at half its height in the cold, and 0.83 eV at 300 K. The two states' parabolas cross 0.00 eV up, which is the classical barrier to capture without light. Any error in HSE06's gap passes into these energies. This capture is at the level (−2/−3), 1.98 eV above the valence-band top and 2.32 eV below the conduction-band bottom. That isn't among the levels above, since the state at a charge of −3 misses being stable by 0.03 eV where it comes nearest. In that state, with one unpaired electron and 59% of the atoms' spin on one O, its 6 nearest O (at first 1.90 to 2.03 Å away) move about 0.15 Å outwards.", "At a charge of −2 or above, the vacancy's holes can bond the anions around it in many ways. So further starting structures brought those anions together, or moved one towards the empty site. The most promising new structures, if any, were also relaxed in r²SCAN, and count where it finds them clearly lower. A still lower one isn't ruled out. That near the valence-band top, and at so high a charge, (+4/+3) may not lie in the gap at all, given the error of the correction for the cell's size.", "With the Fermi level at the valence-band top, Ca on Ti's site and a distant vacancy of Ca together cost 2.1 eV less, so there this vacancy may turn into such a pair.", "O₂ is taken as no richer than at 1000 K and 1 bar, and all else is at 0 K. With the Fermi level less than 0.94 eV below the conduction-band bottom its energy is below zero, so it would form until it had pushed the Fermi level back.", "The size correction reaches 2.1 eV, so the energy at a charge of −4 is less sure. The level (+4/+3) lies inside r²SCAN's own valence band, and would leave the gap if it moved with that edge to HSE06's. By this method, the last hole at a charge of +4 is bound hardly more deeply, if at all, than one that traps itself in the perfect crystal, which gains 0.72 eV with its self-interaction avoided. So it may belong or pass to the host, and that charge may not be stable. Its structure at a charge of +4 isn't described here, and may differ by bonds that are broken or made. Only the nearest neighbours are listed, so longer bonds may be left out. In such a compound of Ti, HSE06's gap may be too wide as well as too narrow, and the levels' depths err with it. The edges' error also passes into the formation energies of charged states, and of those with a shallow or localised carrier."], "on_the_method": {"known_error": "This sort of defect wasn't checked systematically, but donors' levels deeper than 0.1 eV were 0.4 eV from measured ones on average, and anion vacancies' 0.6 eV; formation energies were 0.5 eV off for Schottky and Frenkel pairs, nearly all in halides, and a like calculation of neutral oxygen vacancies was 0.8 eV off."}}, "run_times": {"this_property": ["Our DFT code, r²SCAN single point (32 atoms, 24 k-points): 18 s on 4 vCPUs (AMD EPYC).", "Our DFT code, HSE06 single point with band energies (32 atoms, 16 k-points, bands at 4 k-points): 3.1 min on 16 vCPUs (AMD EPYC).", "Our DFT code, r²SCAN single point with band energies (32 atoms, 54 k-points, bands at 4 k-points): 24 s on 4 vCPUs (AMD EPYC).", "Our DFT code, r²SCAN DFPT Γ-point phonons, permittivity and Born charges with their ground state (32 atoms, 24 k-points, further k-points of its own for the field's response): 92 s on 16 vCPUs (AMD EPYC).", "pydefect, finite-size charge corrections, 77 runs: 2 to 3 s each on 4 vCPUs (AMD EPYC), summing to 3.0 min.", "Its runs, timed or not, include those on the perfect crystal, and any on an element, but not those behind its hull of competing phases."]}}